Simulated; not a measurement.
{"formula": "V2CAs", "space_group": "P6_3/mmc", "property": "relaxed structure and ground state", "method": {"name": "optB86b-vdW", "program": "VASP 6.6.1", "in_general": "The crystal is relaxed with density functional theory in VASP, a plane-wave PAW code, using optB86b-vdW, a nonlocal van der Waals functional, with spin. DFT starts from a learned potential's guess (PET-MAD or PET-OMat) where that lies near the starting structure, and from the starting structure too where the guess goes far. A few collinear magnetic orders are tried wherever a moment survives, and the relaxation keeps the starting symmetry unless such an order lowers it. All this is at 0 K, for perfectly ordered crystals, without zero-point energy, spin–orbit coupling or a Hubbard U. VASP gives the energies, forces and stresses, and our own optimiser moves the atoms and the cell, with the stress corrected for the finite cutoff."}, "structure": {"cell": {"a": 3.095, "c": 11.322}, "sites": [["V", "4f", "1/3", "2/3", 0.5915], ["C", "2a", 0, 0, 0], ["As", "2c", "1/3", "2/3", 0.25]], "relaxed_in": "optB86b-vdW", "starting_structure": "a calculated one from the Materials Project", "before_relaxation": {"space_group": "P6_3/mmc", "cell": {"a": 3.114, "c": 11.252}, "sites": [["V", "4f", "1/3", "2/3", 0.5919], ["C", "2a", 0, 0, 0], ["As", "2c", "1/3", "2/3", 0.25]]}}, "values": {"volume_Å3_per_atom": 11.74, "density_g_per_cm3": 6.67, "formation_energy_eV_per_atom": -0.607, "band_gap_eV": 0.0, "magnetic_order": "none"}, "notes_on_the_results": {"notes": ["Relaxed V₂CAs: space group P6_3/mmc, 8 atoms in the primitive cell, 11.74 Å³ per atom, 6.67 g/cm³", "Neighbours: V has 3 C at 2.07 Å, 3 As at 2.53 Å and 9 V (3 at 2.74 and 6 at 3.10 Å) [VC₃As₃ octahedron, angles 75 to 97°]. C has 6 V at 2.07 Å. As has 6 V at 2.53 Å.", "Formation energy: −0.607 eV per atom, from bcc V (space group Im-3m), graphite (space group P6_3/mmc) and grey As (space group R-3m).", "Magnetism: no moments. No lower state came from starting with parallel or opposed spins.", "Band gap (optB86b-vdW): none, so it is a metal. The density of states at the Fermi level, averaged over about 0.1 eV, is 0.68 per eV per atom."]}, "run_times": {"this_calculation": ["VASP, optB86b-vdW single point, 9 runs (8 atoms): from 33 s (72 k-points, spin-polarised, light settings) to 76 s (676 k-points) on 16 vCPUs, summing to 8.1 min.", "VASP, optB86b-vdW single point, 2 runs (16 atoms, 150 k-points, spin-polarised, light settings): 3.7 to 4.0 min each on 32 vCPUs (AMD EPYC).", "The learned potential PET-OMat, finite-difference Hessian to precondition DFT's relaxation (8 atoms): 9 s on 4 vCPUs (Intel Xeon).", "VASP, optB86b-vdW relaxation (8 atoms, 300 k-points, 4 steps): 2.0 min on 16 vCPUs (AMD EPYC).", "VASP, optB86b-vdW single point with band energies (8 atoms, 676 k-points, bands at 123 k-points): 1.9 min on 16 vCPUs (AMD EPYC).", "Together these used 7.3 vCPU-hours."]}}